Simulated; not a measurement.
{"formula": "Hf3Si2", "space_group": "P4/mbm", "property": "core-level shift in X-ray photoemission", "of": {"line": "Si 2p", "reference": "silicon, in space group 227"}, "method": {"name": "r²SCAN without spin–orbit coupling, with a core electron lifted to the Fermi level on one atom in a supercell of 40 atoms, and the valence electrons relaxed (ΔSCF). Our own script subtracts the reference crystal's result", "program": "VASP 6.6.1, with our DFT code and pydefect 0.10.1 for a charged supercell's images", "known_error": "In our tests on 43 lines of metals it missed the measured shifts by 0.3 eV on average, and Pd's and Pt's in intermetallics were about 0.6 too high."}, "notes": ["The reference is counted from its valence band's top, so the shift is higher than it would be from its Fermi level, by up to its gap. The reference's hole is corrected for its periodic images, and that is subtracted with it.", "A positive shift is a higher binding energy than the reference's. The initial-state part is from the level's depth in the ground state, and the screening part is positive where the hole is screened less well than in the reference. Satellites, vibrations and surfaces are left out.", "The level's depth is from the crystal's own cell, and the screening part from two runs of the supercell with the same settings, with the hole and without. There the hole's atom is a species of its own, and the others may have softer PAW files.", "The reference was calculated at its measured structure."], "values": {"binding_energy_from_the_fermi_level_eV": 98.19, "binding_energy_shift_eV": -0.6, "initial_state_part_eV": -0.34, "screening_part_eV": -0.26, "counted_from": "the Fermi level", "reference_counted_from": "the valence band's top"}, "structure": {"cell": {"a": 7.001, "c": 3.658}, "sites": [["Hf", "2a", 0, 0, 0], ["Hf", "4h", 0.1732, 0.6732, 0.5], ["Si", "4g", 0.3764, 0.8764, 0]], "relaxed_in": "r²SCAN", "starting_structure": "a calculated one from the Materials Project"}, "ground_state": {"method": "r²SCAN", "program": "our DFT code", "energy_above_hull_meV_per_atom": 0, "magnetic_order": "none"}, "run_times": {"this_property": ["Our DFT code, r²SCAN DFPT permittivity and Born charges with their ground state (2 atoms, 9×9×9 k-mesh, further k-points of its own for the field's response): 3 s on 4 vCPUs (AMD EPYC).", "pydefect, image-charge correction: 2 s on 4 vCPUs (AMD EPYC).", "Its runs, timed or not, include those on its reference."]}}